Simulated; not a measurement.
{"formula": "RhAu5Zn6", "space_group": "Immm", "property": "Bader charges", "method": {"name": "r²SCAN, with Bader's analysis of the density", "program": "our DFT code", "known_error": "In our tests on over 100 crystals, our DFT code's and VASP's mean charges of an element differed by 0.01 e in the median, and by about 0.3 e at most, in perchlorates, where our DFT code's match a calculation with all the electrons."}, "notes": ["Sites are numbered by element in the order of the structure's list, and are given only where an element's atoms differ by 0.05 e or more.", "A Bader charge is not an oxidation state: in a salt it's usually smaller, and in an alloy it also counts how the atoms share the space.", "Our own script averages the atoms' charges, and gives any maximum of the density on a bond between two like atoms of a non-metal or metalloid to those atoms.", "Electrons between the atoms, as in an electride, count as an atom's unless the density has a maximum there.", "The values leave out spin–orbit coupling."], "structure": {"cell": {"a": 4.464, "b": 6.068, "c": 13.473}, "sites": [["Rh", "2a", 0, 0, 0], ["Au", "2d", 0.5, 0, 0.5], ["Au", "4i", 0, 0, 0.3312], ["Au", "4j", 0.5, 0, 0.1689], ["Zn", "4h", 0, 0.2627, 0.5], ["Zn", "8l", 0, 0.244, 0.1608]], "relaxed_in": "r²SCAN", "starting_structure": "a calculated one from the Alexandria database"}, "values": {"mean_charges_e": {"Rh": -0.53, "Au": -0.61, "Zn": 0.6}, "charges_of_unlike_sites_e": {"Au1": -0.65, "Au2": -0.59, "Au3": -0.61}, "mean_basin_volumes_Å3": {"Rh": 17.4, "Au": 19.6, "Zn": 11.1}}, "ground_state": {"method": "r²SCAN", "program": "our DFT code", "energy_above_hull_meV_per_atom": 29, "magnetic_order": "none"}, "run_times": {"this_property": ["Our DFT code, r²SCAN single point with Bader charges (12 atoms, 480 k-points): 51 s on 4 vCPUs (AMD EPYC)."]}}